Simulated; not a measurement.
{"formula": "NiTi2O5", "space_group": "Cmcm", "property": "altermagnetism and spin splitting", "method": {"name": "r²SCAN+U (U = 2.4 eV on Ni and 1.4 eV on Ti)", "program": "dft", "known_error": "Its classing of a given order agreed with a second analysis for all 137 antiferromagnets in our tests, so it is as sure as the calculated order and structure."}, "notes": ["The remaining notes are on the crystal's structure and ground state.", "In our tests on oxides of divalent Mn or Ni, the gap in r²SCAN with a U was mostly too narrow, by up to 1.8 eV.", "r²SCAN+U can choose the wrong magnetic order, or give one to a crystal that really has none."], "values": {"is_altermagnet": false, "largest_spin_moment_within_a_sphere_μB": 1.68}, "structure": {"cell": {"a": 3.789, "b": 9.612, "c": 9.963}, "sites": [["Ni", "4c", 0, 0.1941, 0.25], ["Ti", "8f", 0, 0.1354, 0.5678], ["O", "4c", 0, 0.7758, 0.25], ["O", "8f", 0, 0.0468, 0.1128], ["O", "8f", 0, 0.3153, 0.0624]], "relaxed_in": "r²SCAN+U (U = 2.4 eV on Ni and 1.4 eV on Ti)", "starting_structure": "a calculated one from the Open Quantum Materials Database"}, "ground_state": {"method": "r²SCAN+U", "program": "dft", "energy_above_hull_meV_per_atom": 34, "magnetic_order": "antiferromagnetic"}, "notes_on_the_results": {"notes": ["In the calculated order, spins are parallel out to 5.17 Å, and opposed in all of the Ni–Ni pairs at 5.44 Å and in all at 6.22 Å. The real crystal's pattern can be another.", "It isn't an altermagnet, since an inversion takes one spin's atoms to the other's, which makes the two spins' bands the same at every k-point. None of the orders that were searched is one."]}}